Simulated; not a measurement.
{"material": "amorphous SiO₂/largely crystalline HfO₂ with an oxide layer of 75% Dy and 25% Ge", "family": "dipole layers between amorphous silica and largely crystalline hafnia", "design": {"dopant": "Ge", "codopant": "Dy", "share": 75}, "added_cations_1e14_per_cm2": {"Dy": 5.44, "Ge": 1.81}, "method": "Learned potentials made this structure. NEP89 quenched the two films, and PET-MAD relaxed them, and then, with every mass set to 25 u, melted the middle of the stack at 5000 K, held it at 3200 K for 4.5 ps, cooled it to 1400 K in 9 ps and then to 100 K, and relaxed it. r²SCAN in our DFT code at 500 eV (PAW, Γ point, dipole correction) then relaxed it for up to 12 steps, towards 0.12 eV/Å. Atoms tagged 0 stayed where the potentials put them, and those tagged 2 moved as one body. The undoped stacks' and crystalline oxides' values were calculated beforehand in our DFT code, with the same PAW files. A threshold shift is the vacuum step of a blank, which is the same stack with a layer of HfO₂, less this stack's. The learned potential is poor for open 4f shells, so it melted Y in place of Dy, and only the DFT relaxation tells the two apart. There Dy is trivalent, with its 4f electrons held in the core, so their levels are left out of the gap.", "check_against_measurements": "This method missed its check: for six elements, differences between mean shifts were 0.32 V off, where 0.25 was allowed and predicting no change gives 0.44. That supports a large change's direction, and not its size. The other quantities are unchecked. Measured with Dy alone, in other stacks: about −0.25 V from a 1 nm cap, of which an unknown share reached the interface (Van Elshocht et al., Journal of Vacuum Science and Technology B 27, 209, 2009). No measured shift was compared for Ge.", "limits": "There is no silicon channel, gate metal or fixed charge, and the layer was put at the interface by hand. The potentials have no explicit long-range electrostatics. PET-MAD's energies favour large dipoles more than r²SCAN's do, so it probably exaggerates differences between layers. The slab's free faces can set its gap. The melt's height is fixed by an assumed volume for each oxide, which the added thickness mostly repeats.", "note": "This is one small glass. Its step scatters from glass to glass by 0.6 to 1.2 V, depending on the layer, so only the mean of many is a prediction. A state's shares are as our DFT code divides it among the atoms, and another division would give other shares.", "caution": "Some of these results are doubtful; see the notes after them.", "zero_of_the_shifts": "The blank only adds HfO₂ to HfO₂, which should shift nothing, yet its vacuum step lies 0.26 ± 0.05 V from that of the stack with no layer, for an unknown cause. So the zero of these shifts is unsure by about that much, and those from the blank were mostly more negative than the measured ones.", "threshold_shift_of_all_cells_V": {"mean": -0.312, "standard_error": 0.073, "cells": 125, "mean_from_the_stack_with_no_layer": -0.043}, "r2SCAN": {"vacuum_step_hafnia_less_silica_eV": -0.617, "slab_gap_eV": 3.921, "highest_filled_state_shares": {"O": 0.95, "Si": 0.0, "Hf": 0.04, "Dy": 0.0, "Ge": 0.0}, "lowest_empty_state_shares": {"O": 0.58, "Si": 0.08, "Hf": 0.11, "Dy": 0.16, "Ge": 0.07}, "threshold_shift_V": -1.001, "largest_force_left_eV_per_angstrom": 0.089, "dopants": {"Dy": {"effective_coordination_number": 4.79, "oxygen_bond_angstrom": 2.24, "share_of_its_oxygens_on_Si": 0.3, "share_of_its_oxygens_on_Hf": 0.67}, "Ge": {"effective_coordination_number": 3.97, "oxygen_bond_angstrom": 1.754, "share_of_its_oxygens_on_Si": 0.38, "share_of_its_oxygens_on_Hf": 0.5}}, "Si_O_Si_bridges": 43, "oxygens_on_one_Si": 10, "O_O_bonds": 0}, "structure_from_the_learned_potentials": {"cell_angstrom": [10.5, 10.5, 29.0], "elements": "O O O O Si O Si O O O O O Si O O Si Si Si O Si Si O O O Si O Si O O Si O O O Si O O O O O Si Si O O Si O O O O O Si Si O O O O O O Si Si O Si O O O Si Si O O Si O O Si O O Hf Hf O O O O O O O O O Hf Hf O Hf O Hf Hf Hf Hf O O Hf O Hf O O O O O O O O Hf Hf O Hf Hf Hf O O O Hf O O O O O O Hf O Hf O O O O O O Hf Hf O O O Hf O O O O Hf Hf Dy O Dy O Ge Dy O O Ge O O O O O O Dy O O Dy Dy O", "tags": "101100001101111010111001000011101101111100010001011101000000111001010010112112121122211212111222212212111212222211222221211211111212212111122212111111111111111111111", "positions_angstrom": [[4.446, 8.632, 9.612], [8.443, 6.073, 7.731], [5.438, 3.63, 11.13], [4.553, 10.219, 14.337], [9.724, 2.888, 8.212], [2.887, 0.908, 7.917], [4.263, 3.494, 6.885], [10.034, 6.24, 5.721], [0.819, 9.222, 9.992], [2.537, 1.616, 13.016], [4.219, 4.968, 6.218], [9.364, 6.358, 10.3], [3.435, 1.833, 9.174], [4.776, 6.126, 10.593], [9.83, 5.525, 12.841], [7.697, 0.242, 5.742], [1.671, 2.329, 11.84], [8.454, 5.959, 6.098], [8.712, 0.15, 11.653], [0.46, 4.491, 13.598], [5.151, 5.144, 11.836], [3.634, 6.554, 8.08], [2.22, 6.694, 5.915], [0.147, 1.826, 11.694], [1.938, 1.7, 6.83], [7.77, 4.581, 5.508], [6.352, 8.117, 6.002], [4.83, 7.526, 5.857], [7.557, 4.529, 9.718], [5.18, 9.97, 10.169], [8.061, 2.721, 11.628], [3.028, 2.708, 6.129], [8.912, 8.815, 8.908], [8.82, 5.396, 9.139], [8.655, 2.882, 7.025], [9.253, 1.875, 9.46], [4.846, 7.841, 13.055], [4.245, 5.056, 13.16], [2.418, 2.24, 10.399], [9.172, 1.606, 11.075], [7.491, 9.409, 8.385], [9.236, 10.458, 5.299], [0.541, 7.594, 7.816], [1.632, 8.378, 11.129], [6.641, 9.567, 5.27], [3.904, 3.24, 8.477], [10.012, 4.357, 8.847], [6.713, 9.879, 9.693], [6.643, 8.289, 7.585], [3.868, 7.106, 9.619], [7.063, 3.883, 11.114], [5.203, 10.13, 11.755], [7.672, 0.173, 7.376], [0.522, 7.584, 12.015], [0.144, 10.117, 7.583], [0.609, 8.67, 5.415], [5.844, 3.1, 6.714], [0.024, 8.908, 8.664], [0.727, 7.261, 6.216], [7.322, 1.73, 5.19], [9.64, 6.81, 11.82], [1.53, 3.864, 12.504], [2.44, 7.201, 10.361], [1.306, 0.767, 5.658], [0.179, 10.134, 5.953], [5.318, 9.346, 13.137], [0.671, 2.4, 7.631], [8.418, 7.793, 12.214], [3.73, 6.478, 6.482], [7.495, 7.1, 5.456], [4.626, 0.899, 9.688], [7.357, 3.101, 6.096], [7.381, 9.469, 19.633], [0.441, 3.282, 17.724], [7.396, 7.142, 23.382], [1.246, 1.512, 17.219], [10.214, 9.056, 19.994], [8.544, 1.892, 23.81], [7.785, 9.076, 16.572], [8.87, 3.644, 21.997], [8.373, 7.061, 18.432], [10.116, 5.6, 20.017], [3.294, 5.388, 23.807], [0.897, 3.639, 21.804], [0.858, 8.892, 23.762], [5.73, 0.084, 19.493], [9.377, 10.247, 16.01], [8.546, 8.89, 23.81], [6.89, 6.681, 19.796], [6.145, 3.644, 21.797], [7.172, 7.166, 16.643], [5.973, 3.388, 19.665], [3.669, 6.353, 18.745], [7.397, 3.642, 23.383], [3.3, 8.896, 23.806], [6.104, 8.894, 23.751], [4.736, 8.894, 22.277], [6.097, 5.568, 15.594], [9.988, 8.893, 22.288], [3.299, 1.893, 23.806], [1.33, 5.303, 14.734], [3.616, 3.642, 21.989], [2.08, 7.611, 19.068], [8.764, 6.589, 15.334], [2.556, 4.774, 18.836], [3.62, 7.143, 21.997], [7.869, 3.919, 16.596], [4.736, 1.894, 22.276], [7.4, 0.141, 23.383], [0.855, 1.894, 23.765], [9.987, 1.893, 22.289], [2.149, 3.641, 23.387], [8.952, 0.236, 19.554], [5.614, 8.184, 15.793], [8.869, 7.145, 21.992], [6.099, 5.393, 23.754], [2.149, 7.142, 23.387], [6.146, 7.141, 21.795], [0.898, 7.145, 21.803], [0.834, 0.48, 15.576], [3.619, 0.145, 21.99], [3.39, 5.999, 16.763], [5.752, 6.942, 18.227], [2.154, 0.142, 23.388], [7.832, 0.83, 15.473], [1.858, 4.603, 17.02], [2.254, 0.505, 18.49], [4.997, 5.449, 20.155], [7.346, 1.816, 19.388], [0.852, 5.397, 23.755], [5.226, 3.776, 17.868], [8.542, 5.395, 23.806], [4.733, 5.392, 22.279], [0.278, 7.232, 15.554], [6.103, 1.895, 23.75], [5.462, 0.213, 17.548], [4.796, 1.821, 20.176], [10.458, 7.223, 18.893], [4.468, 9.105, 20.123], [8.872, 0.142, 21.997], [0.898, 0.141, 21.807], [6.147, 0.142, 21.797], [6.202, 10.204, 15.829], [9.983, 5.396, 22.282], [2.208, 9.643, 20.028], [10.368, 8.526, 16.95], [3.596, 3.139, 14.221], [7.48, 4.793, 19.664], [6.132, 3.92, 16.413], [2.228, 10.03, 14.069], [2.376, 9.396, 12.064], [2.509, 2.859, 16.108], [8.502, 9.408, 12.894], [9.808, 0.682, 17.787], [6.901, 9.557, 13.63], [6.854, 5.116, 12.262], [9.933, 3.501, 14.293], [2.048, 8.01, 14.912], [0.453, 6.073, 17.204], [9.373, 3.691, 19.188], [9.738, 9.316, 14.139], [9.931, 1.843, 20.223], [8.124, 4.667, 14.479], [4.122, 6.859, 14.833], [5.527, 2.918, 15.104]]}, "structure_after_r2SCAN": {"cell_angstrom": [10.5, 10.5, 29.0], "elements": "O O O O Si O Si O O O O O Si O O Si Si Si O Si Si O O O Si O Si O O Si O O O Si O O O O O Si Si O O Si O O O O O Si Si O O O O O O Si Si O Si O O O Si Si O O Si O O Si O O Hf Hf O O O O O O O O O Hf Hf O Hf O Hf Hf Hf Hf O O Hf O Hf O O O O O O O O Hf Hf O Hf Hf Hf O O O Hf O O O O O O Hf O Hf O O O O O O Hf Hf O O O Hf O O O O Hf Hf Dy O Dy O Ge Dy O O Ge O O O O O O Dy O O Dy Dy O", "tags": "101100001101111010111001000011101101111100010001011101000000111001010010112112121122211212111222212212111212222211222221211211111212212111122212111111111111111111111", "positions_angstrom": [[4.414, 8.723, 9.52], [8.443, 6.073, 7.731], [5.445, 3.741, 11.124], [4.599, 10.368, 14.171], [9.724, 2.888, 8.212], [2.887, 0.908, 7.917], [4.263, 3.494, 6.885], [10.034, 6.24, 5.721], [0.807, 9.213, 9.995], [2.576, 1.758, 12.933], [4.219, 4.968, 6.218], [9.481, 6.442, 10.197], [3.441, 1.843, 9.152], [4.872, 6.233, 10.502], [9.804, 5.542, 12.686], [7.697, 0.242, 5.742], [1.674, 2.433, 11.777], [8.454, 5.959, 6.098], [8.757, 0.204, 11.561], [0.496, 4.627, 13.494], [5.194, 5.288, 11.782], [3.634, 6.554, 8.08], [2.22, 6.694, 5.915], [0.148, 1.937, 11.666], [1.938, 1.7, 6.83], [7.77, 4.581, 5.508], [6.352, 8.117, 6.002], [4.83, 7.526, 5.857], [7.585, 4.613, 9.741], [5.182, 10.034, 10.095], [8.065, 2.785, 11.62], [3.028, 2.708, 6.129], [8.912, 8.818, 8.892], [8.856, 5.428, 9.131], [8.655, 2.882, 7.025], [9.234, 1.899, 9.442], [4.89, 7.954, 12.85], [4.233, 5.244, 13.06], [2.411, 2.259, 10.344], [9.177, 1.68, 11.055], [7.491, 9.409, 8.385], [9.236, 10.458, 5.299], [0.541, 7.594, 7.816], [1.663, 8.419, 11.133], [6.641, 9.567, 5.27], [3.904, 3.24, 8.477], [10.012, 4.357, 8.847], [6.728, 9.87, 9.699], [6.643, 8.289, 7.585], [3.891, 7.178, 9.584], [7.073, 3.955, 11.121], [5.157, 10.286, 11.66], [7.672, 0.173, 7.376], [0.575, 7.603, 12.035], [0.144, 10.117, 7.583], [0.609, 8.67, 5.415], [5.844, 3.1, 6.714], [0.024, 8.908, 8.664], [0.727, 7.261, 6.216], [7.322, 1.73, 5.19], [9.686, 6.867, 11.729], [1.554, 3.983, 12.39], [2.492, 7.245, 10.381], [1.306, 0.767, 5.658], [0.179, 10.134, 5.953], [5.349, 9.452, 13.0], [0.671, 2.4, 7.631], [8.459, 7.856, 12.065], [3.73, 6.478, 6.482], [7.495, 7.1, 5.456], [4.702, 0.969, 9.571], [7.357, 3.101, 6.096], [7.332, 9.761, 19.357], [0.44, 3.575, 17.518], [7.341, 7.434, 23.084], [1.204, 1.809, 16.964], [10.174, 9.351, 19.71], [8.489, 2.184, 23.512], [7.803, 9.333, 16.373], [8.815, 3.936, 21.699], [8.366, 7.331, 18.182], [10.059, 5.862, 19.74], [3.238, 5.681, 23.51], [0.841, 3.932, 21.506], [0.802, 9.184, 23.465], [5.685, 0.374, 19.221], [9.408, 10.48, 15.777], [8.49, 9.182, 23.512], [6.877, 6.969, 19.539], [6.09, 3.936, 21.5], [7.19, 7.413, 16.416], [5.932, 3.669, 19.395], [3.65, 6.71, 18.542], [7.341, 3.934, 23.086], [3.244, 9.188, 23.509], [6.048, 9.186, 23.454], [4.68, 9.186, 21.979], [6.133, 5.767, 15.418], [9.932, 9.185, 21.99], [3.244, 2.185, 23.508], [1.352, 5.541, 14.538], [3.56, 3.934, 21.691], [2.04, 7.954, 18.81], [8.772, 6.762, 15.13], [2.525, 5.14, 18.681], [3.565, 7.435, 21.699], [7.856, 4.09, 16.497], [4.68, 2.186, 21.979], [7.344, 0.433, 23.086], [0.8, 2.186, 23.467], [9.932, 2.186, 21.991], [2.094, 3.933, 23.089], [8.908, 0.515, 19.286], [5.634, 8.4, 15.554], [8.813, 7.438, 21.694], [6.044, 5.685, 23.456], [2.094, 7.434, 23.09], [6.091, 7.433, 21.498], [0.843, 7.437, 21.505], [0.842, 0.722, 15.33], [3.564, 0.437, 21.692], [3.396, 6.274, 16.592], [5.746, 7.245, 17.977], [2.099, 0.434, 23.091], [7.879, 1.023, 15.126], [1.866, 4.886, 16.869], [2.237, 0.817, 18.214], [4.97, 5.75, 19.881], [7.296, 2.111, 19.112], [0.796, 5.689, 23.458], [5.122, 4.032, 17.617], [8.486, 5.687, 23.509], [4.678, 5.684, 21.981], [0.283, 7.491, 15.306], [6.048, 2.187, 23.453], [5.472, 0.512, 17.27], [4.744, 2.107, 19.888], [10.458, 7.493, 18.652], [4.409, 9.392, 19.813], [8.817, 0.434, 21.7], [0.842, 0.434, 21.51], [6.092, 0.434, 21.499], [6.252, 10.434, 15.6], [9.928, 5.688, 21.985], [2.154, 9.965, 19.764], [10.383, 8.775, 16.712], [3.62, 3.326, 14.075], [7.425, 5.082, 19.38], [6.12, 4.132, 16.227], [2.322, 10.22, 13.989], [2.387, 9.5, 12.004], [2.514, 3.136, 15.924], [8.537, 9.453, 12.767], [9.777, 0.965, 17.515], [6.936, 9.634, 13.452], [6.877, 5.218, 12.237], [10.019, 3.646, 14.266], [2.106, 8.207, 14.764], [0.455, 6.342, 16.97], [9.286, 3.956, 18.893], [9.78, 9.344, 14.002], [9.874, 2.127, 19.933], [8.172, 4.798, 14.382], [4.129, 7.045, 14.666], [5.578, 3.13, 14.893]]}, "notes_on_the_results": {"known_limit": "Where our DFT code holds a lanthanide's 4f shell in the core, it uses pslibrary's PAW files with an added f projector. That projector was set by agreement with VASP, so a repeat in VASP isn't wholly independent. "}, "run_times": ["melt and quench of 2 cells with the learned potential PET-MAD, 64 runs (165 atoms): 2,456 to 5,057 s each on 4 vCPUs (AMD EPYC, Intel Xeon).", "r²SCAN relaxation in our DFT code, 128 runs (165 atoms): 150 to 1,393 s each on 16 vCPUs (AMD EPYC, Intel Xeon).", "HSE06 single point in our DFT code, 3 runs (165 atoms): 461 to 1,679 s each on 16 vCPUs (AMD EPYC, Intel Xeon)."]}